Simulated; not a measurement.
{"formula": "Ni2Rh5Pt2", "space_group": "C2/m", "property": "electric field gradients and quadrupole couplings", "method": {"name": "r²SCAN", "program": "our DFT code", "known_error": "These runs use our DFT code's usual PAW data, as the ground state did."}, "notes": ["The gradients are for atoms at rest. Vzz is the tensor's principal value of largest size. A coupling is the size of eQVzz/h, for the isotope's tabulated quadrupole moment Q (Stone, IAEA, INDC(NDS)-0833, 2021). A site's number counts its element's sites in the structure's order.", "Spin–orbit coupling is left out, which can move the gradients at and beside Pt. In our tests it moved some heavy elements' by next to nothing, and Bi's in Bi₂Se₃ by over half.", "We haven't compared a gradient at Pt with measurement, so the known error doesn't cover it.", "The gradients are those of the magnetic state, whose order, uneven filling of the orbitals or slight distortion can give a site a gradient or an asymmetry that the structure's symmetry forbids. Where it makes a site's atoms differ, the largest is given. An NQR line leaves out the hyperfine field of that order, which would split it.", "The remaining notes are on the crystal's structure and ground state.", "The magnetic orders were compared without spin–orbit coupling, which is strong on Rh, and can change which is lowest.", "r²SCAN can give a metal moments that are too large, or that the real one lacks, and can choose the wrong order."], "caution": "Some of these results are doubtful; see the notes after them.", "values": {"sites": {"Ni": {"Vzz_1e21_V_per_m2": -0.75, "asymmetry": 0.0, "isotope": "61Ni", "quadrupole_coupling_size_MHz": 2.95, "highest_NQR_line_MHz": 1.48}, "Rh1": {"Vzz_1e21_V_per_m2": 1.12, "asymmetry": 0.87}, "Rh2": {"Vzz_1e21_V_per_m2": 1.42, "asymmetry": 0.91}, "Rh3": {"Vzz_1e21_V_per_m2": -1.33, "asymmetry": 0.39}, "Pt": {"Vzz_1e21_V_per_m2": -2.38, "asymmetry": 0.29, "Vzz_axis": "along its bonds to Pt and Rh"}}}, "structure": {"cell": {"a": 11.407, "b": 3.77, "c": 6.005, "beta": 108.69}, "sites": [["Ni", "4i", 0.4439, 0, 0.67], ["Rh", "2a", 0, 0, 0], ["Rh", "4i", 0.2201, 0, 0.3324], ["Rh", "4i", 0.3354, 0, 0.9975], ["Pt", "4i", 0.1092, 0, 0.6637]], "relaxed_in": "r²SCAN", "starting_structure": "a calculated one from the Alexandria database"}, "ground_state": {"method": "r²SCAN", "program": "our DFT code", "energy_above_hull_meV_per_atom": 41, "magnetic_order": "ferromagnetic"}, "notes_on_the_results": {"notes": ["By Löwdin's projections in our DFT code, Pt's d orbitals hold 8.92 electrons, and dxy + dx²−y² − (dxz + dyz)/2 − dz² is +0.04, with z along the axis of Vzz. These counts move charge from anions to cations, so they compare only between sites with like neighbours, and to about 0.03 electron. A positive imbalance makes Vzz more positive, but uneven p orbitals, which aren't counted, often outweigh it.", "The gradient at Pt is what is left of large parts that cancel.", "The gradient at Ni is less sure than the known error says. In our repeats of gradients over 0.3 × 10²¹ V/m² that passed our other checks, our DFT code's and VASP's sizes differed by over a quarter at 17 of 48 sites of Ni, against 4% of the sites of most other elements.", "At Ni, Rh1, Rh2 and Rh3, a coarser mesh of k-points may change the gradient by up to a quarter, or by 0.04 × 10²¹ V/m² where it is small.", "Where the asymmetry is near 1, Vzz's sign and axis say little."]}, "run_times": {"this_property": ["Our DFT code, r²SCAN single point with electric field gradients (9 atoms, 3,456 k-points, spin-polarised): 6.3 min on 16 vCPUs (Intel Xeon).", "Our DFT code, r²SCAN single point with electric field gradients on a coarser k-mesh as a check (9 atoms, 1,617 k-points, spin-polarised): 2.3 min on 16 vCPUs (Intel Xeon).", "Our DFT code, r²SCAN single point (9 atoms, 864 k-points, spin-polarised): 1.8 min on 16 vCPUs (Intel Xeon).", "Together these used 2.8 vCPU-hours."]}}